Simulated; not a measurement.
{"formula": "Rb5ThO5", "space_group": "C2/m", "property": "magnetic ground state among collinear orders", "method": {"name": "r²SCAN", "program": "dft", "known_error": "On oxides and halides that come out as metals without a U in our tests, it told rightly whether a magnet has a net moment or is an antiferromagnet in 25 of 44, and gave moments to 32 of 38 that have no magnetic order. Its competing phases and elements may have used any of our builds. Put on one zero, their energies agreed within 0.13 meV per atom in nine of ten, but about one magnetic run in fifty ended in another state."}, "notes": ["The moments are spins alone, and a site's is that within a sphere whose radius is about 0.4 of its atom's shortest bond.", "A label such as O1 counts that element's sites, in the structure's order.", "The values with spin–orbit coupling rest on a further run, with no atom moved and the spins started along c. All the others leave it out.", "r²SCAN can give a metal moments that are too large, or that the real one lacks, and can choose the wrong order."], "caution": "Some of these results are doubtful; see the notes after them.", "structure": {"cell": {"a": 12.953, "b": 5.302, "c": 7.747, "beta": 110.7}, "sites": [["Rb", "2a", 0, 0, 0], ["Rb", "4i", 0.3034, 0, 0.1888], ["Rb", "4i", 0.3289, 0, 0.6642], ["Th", "2c", 0, 0, 0.5], ["O", "2d", 0, 0.5, 0.5], ["O", "4i", 0.128, 0, 0.3685], ["O", "4i", 0.1316, 0, 0.7841]], "relaxed_in": "r²SCAN", "starting_structure": "a calculated one from the Alexandria database"}, "values": {"magnetic_order": "ferromagnetic", "kind_of_order_is_decided_in_this_method": false, "net_moment_μB_per_formula_unit": 1.0, "magnetisation_T": 0.047, "site_moments_μB": {"Th": 0.06, "O1": 0.15, "O2": 0.17, "O3": 0.21}, "spin_polarisation_at_fermi_level_percent": -100, "whole_band_gap_of_the_insulating_spin_eV": 2.39, "with_spin_orbit": {"sizes_of_spin_moments_μB": {"O": {"from": 0.04, "to": 0.17}}, "net_spin_moment_μB_per_formula_unit": 0.09}, "without_it_on_the_same_k_points": {"sizes_of_spin_moments_μB": {"O": 0.18}, "net_spin_moment_μB_per_formula_unit": 1.0}, "list_of_orders": [{"order": "parallel spins", "energy_meV_per_magnetic_atom": 0}, {"order": "spins opposed in all of the O2–O2 pairs at 4.08 Å, none of the O3–O3 pairs at 4.51 Å and all of the O2–O3 pairs at 4.55 Å", "energy_meV_per_magnetic_atom": 1.6}, {"order": "spins opposed in none of the O2–O2 pairs at 4.08 Å, 2/3 of the O3–O3 pairs at 4.51 Å and 1/3 of the O2–O3 pairs at 4.55 Å", "energy_meV_per_magnetic_atom": 2.1}]}, "ground_state": {"method": "r²SCAN", "program": "dft", "energy_above_hull_meV_per_atom": 78}, "notes_on_the_results": {"notes": ["By their coarse meshes of k-points, the list's energies can be several meV off.", "The polarisation is averaged over about 0.1 eV, and is negative since it favours the minority spin.", "The magnetic order is undecided, since the lowest states are too close to rank with confidence. One of them has opposed spins and no net moment, and the values are for another.", "This is the lowest state found from 27 collinear starts. The list's distances and energies, per O, are from rougher runs with fewer k-points, on the structure relaxed from parallel spins. With the two compared states relaxed and with the full k-points, the best other state lies 0.6 meV per O higher. The list leaves out further states, from +2.4 up.", "The ground state's Fermi level lies about 0.2 eV below a gap of about 1.9 eV, with 1 hole between them for every 11 atoms. It is a half-metal, with its gap in the majority spin. The crystal's carriers and moments are those of holes in its anions' p bands. A functional without exact exchange spreads such holes too far, and so can a hybrid on the same symmetric structure. A real crystal would probably trap them, on single anions or in bonds between two, and not be a magnetic metal.", "Its states at the Fermi level have no value with spin–orbit coupling, since the ground state and the further runs with it and without it don't all have the same net moment, which may or may not be the coupling's doing."]}}